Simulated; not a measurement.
{"formula": "Ba3In2O4S2", "space_group": "I4/mmm", "property": "Bader charges", "method": {"name": "r²SCAN, with Bader's analysis of the density", "program": "our DFT code", "known_error": "In our tests on over 100 crystals, our DFT code's and VASP's mean charges of an element differed by 0.01 e in the median, and by about 0.3 e at most, in perchlorates, where our DFT code's match a calculation with all the electrons."}, "notes": ["Sites are numbered by element in the order of the structure's list, and are given only where an element's atoms differ by 0.05 e or more.", "A Bader charge is not an oxidation state: in a salt it's usually smaller, and in an alloy it also counts how the atoms share the space.", "Our own script averages the atoms' charges, and gives any maximum of the density on a bond between two like atoms of a non-metal or metalloid to those atoms.", "The remaining notes are on the crystal's structure and ground state.", "The gap of an oxide of Zn, Cd, In or tetravalent Sn in r²SCAN is often half the real one."], "structure": {"cell": {"a": 4.322, "c": 23.701}, "sites": [["Ba", "2a", 0, 0, 0], ["Ba", "4e", 0, 0, 0.1665], ["In", "4e", 0, 0, 0.4091], ["O", "8g", 0, 0.5, 0.0753], ["S", "4e", 0, 0, 0.3045]], "relaxed_in": "r²SCAN", "starting_structure": "a calculated one from the Alexandria database"}, "values": {"mean_charges_e": {"Ba": 1.51, "In": 1.69, "O": -1.36, "S": -1.25}, "charges_of_unlike_sites_e": {"Ba1": 1.56, "Ba2": 1.49}, "mean_basin_volumes_Å3": {"Ba": 23.8, "In": 14.6, "O": 15.1, "S": 30.2}}, "ground_state": {"method": "r²SCAN", "program": "our DFT code", "energy_above_hull_meV_per_atom": 83, "magnetic_order": "none"}, "run_times": {"this_property": ["Our DFT code, r²SCAN single point with Bader charges (11 atoms, 243 k-points): 14 s on 4 vCPUs (AMD EPYC)."]}}